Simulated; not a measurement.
{"formula": "PbReO4I", "space_group": "Pmn2_1", "property": "spin–orbit splittings at the band edges", "method": {"name": "r²SCAN with spin–orbit coupling", "program": "dft", "known_error": "In our tests on 11 semiconductors with no atom heavier than tellurium, r²SCAN's split-off energies were typically 5% under the measured ones (in Carrier and Wei, arXiv:cond-mat/0403409), while its gaps are usually too narrow, and its spin splittings have had only one test against measurement (Sakano et al., arXiv:1205.3005)."}, "notes": ["The bands, and so the gap, were made self-consistent with spin–orbit coupling, with no atom moved.", "Coordinates of k are in the reciprocal axes of the conventional cell.", "The remaining notes are on the crystal's structure and ground state.", "The gap in r²SCAN is typically 20 to 30% too narrow, by our tests.", "With spin–orbit coupling a gap in r²SCAN is usually too narrow, so it needn't be nearer the real one than the gap without."], "caution": "The crystal's structure or ground state is in some doubt; see the notes after the results.", "values": {"r²SCAN_gap_without_the_coupling_eV": 2.48, "r²SCAN_gap_with_the_coupling_eV": 1.98, "valence_top_at": "near k = (0.5, 0.38, 0.48)", "conduction_bottom_at": "near k = (0.29, 0, 0)", "valence_spin_splitting_meV": 8, "valence_spin_splitting_coefficient_α_eV_Å": 0.16, "conduction_spin_splitting_meV": 510}, "structure": {"cell": {"a": 5.997, "b": 9.935, "c": 4.806}, "sites": [["Pb", "2a", 0, 0.199, 0], ["Re", "2a", 0, 0.6167, -0.0366], ["O", "2a", 0, 0.4515, 0.8499], ["O", "2a", 0, 0.6153, 0.3194], ["O", "4b", 0.2399, 0.6994, 0.8524], ["I", "2a", 0, 0.9579, 0.4295]], "relaxed_in": "r²SCAN", "starting_structure": "a calculated one from the Open Quantum Materials Database"}, "ground_state": {"method": "r²SCAN", "program": "dft", "energy_above_hull_meV_per_atom": 19, "magnetic_order": "none"}, "notes_on_the_results": {"notes": ["Without the coupling, neither edge is a threefold level that lies clear of the other bands, so no split-off energy is given.", "Spins at the valence edge: the band's two branches lie 8.4 meV apart. The edge lies 0.084 Å⁻¹ from the zone-boundary point k = (0.5, 0.5, 0.5), where time reversal makes them meet, and 2.3 meV higher than the band there. Near that point they part by 2αk, with a linear coefficient α of 0.16 eV Å along [0 0 1] and next to nothing across it. The edge's offset is partly in a direction with less splitting, and parts the levels only as 0.027 Å⁻¹ would at the largest α. The two branches carry next to no spin.", "Spins at the conduction edge: the band's two branches lie 509 meV apart, with their spins along [0 1 0]. The edge is a valley away from the k-points at which time reversal makes them meet, so it has no linear coefficient. Of such points the band comes nearest to the edge at the zone-boundary point k = (0.5, 0, 0.5), 112 meV higher, near which its branches part by 2αk, with α of 0.71 eV Å along [0 0 1] and next to nothing across it.", "The remaining notes are on the crystal's structure and ground state.", "The crystal's relaxation moved far from the starting structure."]}, "run_times": {"this_property": ["r²SCAN+SOC single point with band energies (14 atoms, 36 k-points, with a search for the band edges over many further k-points): 78 s on 16 vCPUs (Intel Xeon)."]}}